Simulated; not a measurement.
{"material": "CoAl(110) on Ti-ended Ti₅Si₃(0001) (Mn₅Si₃ structure)", "family": "metal films on silicides and a germanide", "design": {"metal": "CoAl(110)", "substrate": "Ti5Si3(0001):Ti"}, "interface": "CoAl(110) on Ti-ended Ti₅Si₃(0001) (Mn₅Si₃ structure)", "metal_structure": "caesium chloride", "model": "A clean film on a clean face, at 0 K. It is strained to a common cell with at least six of its atoms to a layer, and never to a smaller one or a multiple of that, even where the two lattices match, so it usually meets the face at many different sites. The work of adhesion is the work to part them, or twice the metal's surface energy if that is less. The contact angle follows from it by the Young–Dupré equation.", "method": "r²SCAN+rVV10 with PAW at 450 eV, in the DFT code. The learned potential PET-MAD searched for the face's reconstruction and the film's placing, and DFT relaxed the lowest that it found, with the ceramic's lower half held and the film's outer layers rigid. There is no dipole correction. Each material's crystal and surface energy, and an insulator's band edges, were calculated once beforehand, and aren't among this design's timed runs.", "check_against_measurements": {"summary": "No measurement of wetting was found for these crystals, so the values are unchecked. On insulating oxides and halides, the same method's changes were 0.73 J/m² off, against 0.84 for predicting none.", "properties": {}}, "warnings": ["This face's ending names its highest atoms, or an ionic crystal's highest cation, which needn't make up its whole outer plane.", "The film is perfectly ordered, and none of its elements is let gather at a face. Its contact angle is only formal."], "caution": "Some of these results are doubtful; see the notes after them.", "work_of_adhesion_J_per_m2": 3.0, "work_to_part_J_per_m2": 3.0, "work_to_part_before_sides_relax_J_per_m2": 3.61, "work_to_part_by_PET_MAD_J_per_m2": 2.6, "given_back_as_sides_relax_J_per_m2": {"film": 0.33, "ceramic": 0.29}, "contact_angle_degrees": 83, "metal_surface_energy_J_per_m2": 2.67, "ceramic_surface_energy_mean_of_both_faces_J_per_m2": 2.35, "first_layer_above_highest_ceramic_atom_angstrom": 1.75, "first_layer_to_nearest_ceramic_atom": {"Al–Ti": {"least_angstrom": 2.65, "mean_angstrom": 2.8, "film_atoms": 14, "film_atoms_near_the_least": 12, "near_means_within_angstrom": 0.35}, "Al–Si": {"least_angstrom": 2.81, "mean_angstrom": 3.17, "film_atoms": 14, "film_atoms_near_the_least": 8, "near_means_within_angstrom": 0.35}, "Co–Ti": {"least_angstrom": 2.13, "mean_angstrom": 2.61, "film_atoms": 14, "film_atoms_near_the_least": 6, "near_means_within_angstrom": 0.35}, "Co–Si": {"least_angstrom": 2.64, "mean_angstrom": 3.57, "film_atoms": 14, "film_atoms_near_the_least": 2, "near_means_within_angstrom": 0.35}}, "in_the_top_angstrom_of_a_cell_of_the_bare_face": "2 Ti", "area_angstrom2": 143.5, "film_principal_strains": [-0.0211, -0.0675], "angle_as_laid_between_film_shortest_in_plane_bond_and_face_shortest_repeat_degrees": 23.4, "k_mesh": [4, 2, 1], "crystals": ["Ti₅Si₃ is indexed in P63/mcm, with a = 7.432 Å, c = 5.100 Å, as DFT relaxed it. It started from the Crystallography Open Database's entry 1541130, which PET-MAD relaxed first.", "CoAl is indexed in Pm-3m, with a = 2.818 Å, as DFT relaxed it. It started from the Materials Project's entry mp-284, which PET-MAD relaxed first."], "structure_relaxed_by_PET_MAD": {"cell_angstrom": [[-3.716, 6.436, 0.0], [-14.864, -12.872, 0.0], [0.0, 0.0, 27.869]], "elements": ["Ti", "Ti", "Ti", "Ti", "Ti", "Ti", "Ti", "Ti", "Ti", "Si", "Si", "Si", "Si", "Si", "Si", "Si", "Si", "Si", "Ti", "Ti", "Ti", "Ti", "Ti", "Ti", "Ti", "Ti", "Ti", "Ti", "Ti", "Ti", "Ti", "Ti", "Ti", "Si", "Si", "Si", "Si", "Si", "Si", "Si", "Si", "Si", "Ti", "Ti", "Ti", "Ti", "Ti", "Ti", "Ti", "Ti", "Ti", "Ti", "Ti", "Ti", "Ti", "Ti", "Ti", "Si", "Si", "Si", "Si", "Si", "Si", "Si", "Si", "Si", "Ti", "Ti", "Ti", "Ti", "Ti", "Ti", "Ti", "Ti", "Ti", "Ti", "Ti", "Ti", "Ti", "Ti", "Ti", "Si", "Si", "Si", "Si", "Si", "Si", "Si", "Si", "Si", "Ti", "Ti", "Ti", "Ti", "Ti", "Ti", "Al", "Al", "Al", "Al", "Al", "Al", "Al", "Al", "Al", "Al", "Al", "Al", "Al", "Al", "Co", "Co", "Co", "Co", "Co", "Co", "Co", "Co", "Co", "Co", "Co", "Co", "Co", "Co", "Al", "Al", "Al", "Al", "Al", "Al", "Al", "Al", "Al", "Al", "Al", "Al", "Al", "Al", "Co", "Co", "Co", "Co", "Co", "Co", "Co", "Co", "Co", "Co", "Co", "Co", "Co", "Co", "Al", "Al", "Al", "Al", "Al", "Al", "Al", "Al", "Al", "Al", "Al", "Al", "Al", "Al", "Co", "Co", "Co", "Co", "Co", "Co", "Co", "Co", "Co", "Co", "Co", "Co", "Co", "Co", "Al", "Al", "Al", "Al", "Al", "Al", "Al", "Al", "Al", "Al", "Al", "Al", "Al", "Al", "Co", "Co", "Co", "Co", "Co", "Co", "Co", "Co", "Co", "Co", "Co", "Co", "Co", "Co"], "positions_angstrom": [[-16.707, -6.435, 5.673], [-5.559, 0.001, 5.673], [-9.275, -6.435, 5.673], [-12.084, -8.059, 5.672], [-4.653, 4.814, 5.672], [-8.369, -1.622, 5.672], [-12.084, -4.812, 5.672], [-15.8, -11.248, 5.672], [-8.368, 1.624, 5.672], [-14.02, -6.435, 5.5], [-2.872, 0.001, 5.5], [-10.304, 0.001, 5.5], [-13.426, -10.383, 5.5], [-5.994, 2.489, 5.5], [-9.71, -3.947, 5.5], [-13.426, -2.487, 5.503], [-17.142, -8.924, 5.503], [-5.994, -2.487, 5.503], [-14.863, -4.291, 6.614], [-3.716, 2.146, 6.614], [-7.431, -4.291, 6.614], [-14.862, -8.58, 6.614], [-3.714, -2.144, 6.614], [-11.146, -2.144, 6.614], [-12.982, -6.435, 8.087], [-1.835, 0.001, 8.087], [-9.267, 0.001, 8.087], [-13.945, -11.282, 8.088], [-6.514, 1.591, 8.088], [-10.23, -4.845, 8.088], [-10.229, -8.026, 8.089], [-17.661, -8.026, 8.089], [-6.513, -1.59, 8.089], [-15.634, -6.436, 8.052], [-4.486, 0.0, 8.052], [-8.202, -6.436, 8.052], [-12.62, -8.986, 8.053], [-5.188, 3.886, 8.053], [-8.904, -2.55, 8.053], [-12.62, -3.885, 8.052], [-16.336, -10.321, 8.052], [-5.188, -3.885, 8.052], [-14.864, -8.581, 9.327], [-3.716, -2.145, 9.327], [-11.148, -2.145, 9.327], [-14.864, -4.291, 9.327], [-3.716, 2.145, 9.327], [-7.432, -4.291, 9.327], [-16.764, -6.419, 10.697], [-5.596, -0.0, 10.546], [-9.294, -6.433, 10.566], [-12.078, -8.039, 10.567], [-4.635, 4.847, 10.548], [-8.354, -1.562, 10.698], [-12.058, -4.861, 10.607], [-0.939, 1.588, 10.587], [-8.341, 1.606, 10.589], [-14.098, -6.462, 10.675], [-2.938, -0.033, 10.647], [-10.354, 0.041, 10.694], [-13.441, -10.321, 10.692], [-5.937, 2.527, 10.649], [-9.65, -3.893, 10.672], [-13.398, -2.542, 10.603], [-2.272, 3.934, 10.584], [-5.989, -2.505, 10.579], [-14.9, -4.301, 11.886], [-3.549, 2.157, 11.912], [-7.305, -4.175, 11.978], [-15.03, -8.634, 11.975], [-3.818, -2.285, 11.91], [-11.125, -2.125, 11.887], [-13.023, -6.394, 13.221], [-1.742, -0.01, 13.066], [-9.263, 0.042, 13.302], [-13.994, -11.267, 13.296], [-6.563, 1.494, 13.068], [-10.255, -4.792, 13.215], [-10.293, -7.925, 12.992], [-2.851, 4.811, 13.39], [-6.464, -1.567, 13.423], [-15.663, -6.389, 13.296], [-4.441, -0.048, 12.939], [-8.21, -6.392, 13.022], [-12.661, -8.961, 13.022], [-5.179, 3.819, 12.931], [-8.936, -2.505, 13.297], [-12.646, -3.854, 12.999], [-1.568, 2.532, 13.717], [-5.134, -3.821, 13.719], [-14.757, -8.528, 14.482], [-3.424, -1.948, 14.397], [-11.363, -2.114, 14.416], [-14.795, -4.098, 14.417], [-4.047, 1.996, 14.395], [-7.542, -4.36, 14.483], [-9.214, 1.175, 16.155], [-11.115, 4.405, 16.196], [-11.629, -0.171, 16.318], [-13.462, 2.981, 16.172], [-13.966, -1.596, 16.105], [-15.854, 1.68, 15.624], [-16.368, -2.91, 16.318], [-18.183, 0.259, 16.177], [-18.74, -4.326, 16.143], [-16.874, -7.501, 16.192], [-21.119, -5.737, 16.212], [-19.337, -8.856, 16.156], [-23.573, -7.01, 16.14], [-21.67, -10.345, 16.214], [-11.347, 2.106, 16.629], [-9.547, -1.13, 16.212], [-13.746, 0.726, 16.267], [-11.896, -2.538, 16.554], [-16.092, -0.628, 16.26], [-14.186, -3.861, 16.559], [-18.488, -2.016, 16.63], [-16.579, -5.192, 16.21], [-20.883, -3.364, 16.107], [-18.999, -6.615, 16.279], [-23.262, -4.751, 16.506], [-21.453, -7.998, 16.512], [-25.686, -6.186, 16.275], [-23.841, -9.36, 16.093], [-10.098, 2.836, 18.385], [-8.3, -0.42, 18.283], [-12.59, 1.396, 18.404], [-10.64, -1.779, 18.361], [-14.923, 0.055, 18.274], [-13.054, -3.178, 18.468], [-17.25, -1.295, 18.402], [-15.477, -4.571, 18.363], [-19.743, -2.732, 18.387], [-17.821, -5.917, 18.283], [-22.061, -4.068, 18.351], [-20.201, -7.289, 18.366], [-24.502, -5.482, 18.363], [-22.648, -8.696, 18.351], [-10.404, 0.517, 18.381], [-12.26, 3.724, 18.359], [-12.806, -0.887, 18.373], [-14.662, 2.342, 18.354], [-15.164, -2.248, 18.374], [-17.033, 0.973, 18.357], [-17.58, -3.626, 18.381], [-15.713, -6.852, 18.359], [-19.948, -5.002, 18.31], [-18.101, -8.214, 18.33], [-22.353, -6.38, 18.367], [-20.496, -9.6, 18.369], [-24.75, -7.761, 18.328], [-22.892, -10.992, 18.311], [-9.213, 1.198, 20.376], [-11.071, 4.416, 20.376], [-11.602, -0.181, 20.376], [-13.46, 3.037, 20.376], [-13.99, -1.56, 20.376], [-15.848, 1.658, 20.376], [-16.379, -2.939, 20.376], [-18.237, 0.279, 20.376], [-18.768, -4.319, 20.376], [-16.91, -7.537, 20.376], [-21.157, -5.698, 20.376], [-19.299, -8.916, 20.376], [-23.545, -7.077, 20.376], [-21.688, -10.295, 20.376], [-11.336, 2.118, 20.376], [-9.478, -1.1, 20.376], [-13.725, 0.738, 20.376], [-11.867, -2.48, 20.376], [-16.114, -0.641, 20.376], [-14.256, -3.859, 20.376], [-18.502, -2.02, 20.376], [-16.644, -5.238, 20.376], [-20.891, -3.399, 20.376], [-19.033, -6.617, 20.376], [-23.28, -4.778, 20.376], [-21.422, -7.996, 20.376], [-25.669, -6.157, 20.376], [-23.811, -9.376, 20.376], [-10.142, 2.807, 22.369], [-8.284, -0.411, 22.369], [-12.53, 1.428, 22.369], [-10.673, -1.79, 22.369], [-14.919, 0.049, 22.369], [-13.061, -3.169, 22.369], [-17.308, -1.33, 22.369], [-15.45, -4.548, 22.369], [-19.697, -2.71, 22.369], [-17.839, -5.928, 22.369], [-22.086, -4.089, 22.369], [-20.228, -7.307, 22.369], [-24.474, -5.468, 22.369], [-22.616, -8.686, 22.369], [-10.407, 0.508, 22.369], [-12.265, 3.727, 22.369], [-12.796, -0.871, 22.369], [-14.654, 2.347, 22.369], [-15.185, -2.25, 22.369], [-17.043, 0.968, 22.369], [-17.574, -3.629, 22.369], [-15.716, -6.847, 22.369], [-19.962, -5.008, 22.369], [-18.104, -8.226, 22.369], [-22.351, -6.387, 22.369], [-20.493, -9.605, 22.369], [-24.74, -7.766, 22.369], [-22.882, -10.984, 22.369]]}, "structure_relaxed_by_DFT": {"cell_angstrom": [[-3.716, 6.436, 0.0], [-14.864, -12.872, 0.0], [0.0, 0.0, 27.869]], "elements": ["Ti", "Ti", "Ti", "Ti", "Ti", "Ti", "Ti", "Ti", "Ti", "Si", "Si", "Si", "Si", "Si", "Si", "Si", "Si", "Si", "Ti", "Ti", "Ti", "Ti", "Ti", "Ti", "Ti", "Ti", "Ti", "Ti", "Ti", "Ti", "Ti", "Ti", "Ti", "Si", "Si", "Si", "Si", "Si", "Si", "Si", "Si", "Si", "Ti", "Ti", "Ti", "Ti", "Ti", "Ti", "Ti", "Ti", "Ti", "Ti", "Ti", "Ti", "Ti", "Ti", "Ti", "Si", "Si", "Si", "Si", "Si", "Si", "Si", "Si", "Si", "Ti", "Ti", "Ti", "Ti", "Ti", "Ti", "Ti", "Ti", "Ti", "Ti", "Ti", "Ti", "Ti", "Ti", "Ti", "Si", "Si", "Si", "Si", "Si", "Si", "Si", "Si", "Si", "Ti", "Ti", "Ti", "Ti", "Ti", "Ti", "Al", "Al", "Al", "Al", "Al", "Al", "Al", "Al", "Al", "Al", "Al", "Al", "Al", "Al", "Co", "Co", "Co", "Co", "Co", "Co", "Co", "Co", "Co", "Co", "Co", "Co", "Co", "Co", "Al", "Al", "Al", "Al", "Al", "Al", "Al", "Al", "Al", "Al", "Al", "Al", "Al", "Al", "Co", "Co", "Co", "Co", "Co", "Co", "Co", "Co", "Co", "Co", "Co", "Co", "Co", "Co", "Al", "Al", "Al", "Al", "Al", "Al", "Al", "Al", "Al", "Al", "Al", "Al", "Al", "Al", "Co", "Co", "Co", "Co", "Co", "Co", "Co", "Co", "Co", "Co", "Co", "Co", "Co", "Co", "Al", "Al", "Al", "Al", "Al", "Al", "Al", "Al", "Al", "Al", "Al", "Al", "Al", "Al", "Co", "Co", "Co", "Co", "Co", "Co", "Co", "Co", "Co", "Co", "Co", "Co", "Co", "Co"], "positions_angstrom": [[-16.707, -6.435, 5.673], [-5.559, 0.001, 5.673], [-9.275, -6.435, 5.673], [-12.084, -8.059, 5.672], [-4.653, 4.814, 5.672], [-8.369, -1.622, 5.672], [-12.084, -4.812, 5.672], [-15.8, -11.248, 5.672], [-8.368, 1.624, 5.672], [-14.02, -6.435, 5.5], [-2.872, 0.001, 5.5], [-10.304, 0.001, 5.5], [-13.426, -10.383, 5.5], [-5.994, 2.489, 5.5], [-9.71, -3.947, 5.5], [-13.426, -2.487, 5.503], [-17.142, -8.924, 5.503], [-5.994, -2.487, 5.503], [-14.863, -4.291, 6.614], [-3.716, 2.146, 6.614], [-7.431, -4.291, 6.614], [-14.862, -8.58, 6.614], [-3.714, -2.144, 6.614], [-11.146, -2.144, 6.614], [-12.982, -6.435, 8.087], [-1.835, 0.001, 8.087], [-9.267, 0.001, 8.087], [-13.945, -11.282, 8.088], [-6.514, 1.591, 8.088], [-10.23, -4.845, 8.088], [-10.229, -8.026, 8.089], [-17.661, -8.026, 8.089], [-6.513, -1.59, 8.089], [-15.634, -6.436, 8.052], [-4.486, 0.0, 8.052], [-8.202, -6.436, 8.052], [-12.62, -8.986, 8.053], [-5.188, 3.886, 8.053], [-8.904, -2.55, 8.053], [-12.62, -3.885, 8.052], [-16.336, -10.321, 8.052], [-5.188, -3.885, 8.052], [-14.864, -8.581, 9.327], [-3.716, -2.145, 9.327], [-11.148, -2.145, 9.327], [-14.864, -4.291, 9.327], [-3.716, 2.145, 9.327], [-7.432, -4.291, 9.327], [-16.742, -6.411, 10.638], [-5.579, 0.001, 10.521], [-9.297, -6.448, 10.518], [-12.063, -8.044, 10.519], [-4.643, 4.832, 10.516], [-8.372, -1.58, 10.637], [-12.05, -4.872, 10.574], [-0.933, 1.59, 10.604], [-8.341, 1.602, 10.601], [-14.072, -6.455, 10.628], [-2.927, -0.032, 10.656], [-10.362, 0.042, 10.71], [-13.436, -10.313, 10.709], [-5.942, 2.519, 10.662], [-9.667, -3.914, 10.63], [-13.386, -2.56, 10.611], [-2.266, 3.941, 10.565], [-5.996, -2.502, 10.561], [-14.898, -4.336, 11.865], [-3.549, 2.151, 11.87], [-7.345, -4.161, 11.943], [-15.014, -8.585, 11.941], [-3.811, -2.289, 11.874], [-11.091, -2.141, 11.865], [-13.03, -6.386, 13.222], [-1.763, -0.041, 13.112], [-9.271, 0.027, 13.315], [-13.969, -11.264, 13.313], [-6.513, 1.505, 13.132], [-10.254, -4.785, 13.218], [-10.284, -7.931, 12.968], [-2.826, 4.783, 13.282], [-6.446, -1.601, 13.29], [-15.69, -6.385, 13.37], [-4.436, -0.055, 12.922], [-8.211, -6.393, 12.929], [-12.655, -8.956, 12.934], [-5.168, 3.815, 12.909], [-8.922, -2.481, 13.371], [-12.644, -3.848, 12.966], [-1.518, 2.504, 13.612], [-5.124, -3.87, 13.635], [-14.726, -8.563, 14.418], [-3.448, -1.999, 14.345], [-11.383, -2.063, 14.371], [-14.821, -4.047, 14.37], [-3.971, 2.001, 14.344], [-7.525, -4.408, 14.42], [-9.232, 1.237, 16.079], [-11.144, 4.46, 16.052], [-11.641, -0.116, 16.286], [-13.472, 3.028, 16.119], [-13.977, -1.565, 16.043], [-15.874, 1.726, 15.613], [-16.398, -2.866, 16.285], [-18.205, 0.296, 16.115], [-18.775, -4.272, 16.07], [-16.895, -7.444, 16.058], [-21.134, -5.678, 16.204], [-19.376, -8.78, 16.006], [-23.609, -6.933, 15.98], [-21.709, -10.295, 16.202], [-11.357, 2.174, 16.54], [-9.574, -1.076, 16.121], [-13.755, 0.762, 16.093], [-11.903, -2.487, 16.475], [-16.103, -0.594, 16.095], [-14.213, -3.823, 16.478], [-18.522, -1.964, 16.538], [-16.6, -5.135, 16.116], [-20.924, -3.311, 16.072], [-19.002, -6.546, 16.174], [-23.292, -4.683, 16.401], [-21.49, -7.935, 16.414], [-25.728, -6.14, 16.179], [-23.859, -9.293, 16.07], [-10.132, 2.892, 18.318], [-8.319, -0.367, 18.198], [-12.61, 1.455, 18.321], [-10.663, -1.723, 18.297], [-14.944, 0.11, 18.149], [-13.079, -3.12, 18.39], [-17.277, -1.24, 18.322], [-15.498, -4.515, 18.297], [-19.76, -2.668, 18.316], [-17.845, -5.866, 18.195], [-22.094, -4.01, 18.278], [-20.219, -7.232, 18.282], [-24.527, -5.429, 18.281], [-22.668, -8.632, 18.284], [-10.425, 0.573, 18.322], [-12.288, 3.782, 18.282], [-12.834, -0.829, 18.299], [-14.689, 2.392, 18.277], [-15.187, -2.188, 18.299], [-17.048, 1.029, 18.278], [-17.606, -3.572, 18.321], [-15.738, -6.792, 18.282], [-19.971, -4.941, 18.24], [-18.124, -8.164, 18.234], [-22.378, -6.32, 18.296], [-20.524, -9.54, 18.298], [-24.769, -7.708, 18.233], [-22.92, -10.935, 18.243], [-9.234, 1.253, 20.316], [-11.092, 4.471, 20.316], [-11.623, -0.126, 20.316], [-13.481, 3.092, 20.316], [-14.012, -1.506, 20.316], [-15.87, 1.712, 20.316], [-16.401, -2.885, 20.316], [-18.259, 0.333, 20.316], [-18.79, -4.264, 20.316], [-16.932, -7.482, 20.316], [-21.178, -5.643, 20.316], [-19.32, -8.861, 20.316], [-23.567, -7.022, 20.316], [-21.709, -10.24, 20.316], [-11.358, 2.172, 20.316], [-9.5, -1.046, 20.316], [-13.747, 0.793, 20.316], [-11.889, -2.425, 20.316], [-16.136, -0.586, 20.316], [-14.278, -3.804, 20.316], [-18.524, -1.965, 20.316], [-16.666, -5.183, 20.316], [-20.913, -3.344, 20.316], [-19.055, -6.562, 20.316], [-23.302, -4.724, 20.316], [-21.444, -7.942, 20.316], [-25.691, -6.103, 20.316], [-23.833, -9.321, 20.316], [-10.164, 2.862, 22.308], [-8.306, -0.356, 22.308], [-12.552, 1.483, 22.308], [-10.694, -1.736, 22.308], [-14.941, 0.103, 22.308], [-13.083, -3.115, 22.308], [-17.33, -1.276, 22.308], [-15.472, -4.494, 22.308], [-19.719, -2.655, 22.308], [-17.861, -5.873, 22.308], [-22.108, -4.034, 22.308], [-20.25, -7.252, 22.308], [-24.496, -5.413, 22.308], [-22.638, -8.631, 22.308], [-10.429, 0.563, 22.308], [-12.287, 3.781, 22.308], [-12.818, -0.816, 22.308], [-14.676, 2.402, 22.308], [-15.206, -2.195, 22.308], [-17.064, 1.023, 22.308], [-17.595, -3.574, 22.308], [-15.737, -6.792, 22.308], [-19.984, -4.954, 22.308], [-18.126, -8.172, 22.308], [-22.373, -6.333, 22.308], [-20.515, -9.551, 22.308], [-24.762, -7.712, 22.308], [-22.904, -10.93, 22.308]]}, "notes_on_the_results": {"known_limit": "The work to part is the strained film's, while the metal's surface energy is the unstrained one. The contact angle, the cap on the work of adhesion and any interface energy therefore mix the two, and may be biased where the strain changes the film's area by over 5%, as it does in this cell. The size of that bias wasn't calculated. "}, "run_times": ["search of a film's placings with PET-MAD (208 atoms): 296 s on 16 vCPUs (AMD EPYC).", "r²SCAN+rVV10 relaxation of a slab (208 atoms): 513 s on 60 vCPUs (AMD EPYC).", "r²SCAN+rVV10 relaxation of a slab, 4 runs (96 to 112 atoms): 88 to 1,570 s each on 16 vCPUs (AMD EPYC, Intel Xeon)."]}